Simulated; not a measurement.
{"material": "amorphous Be₀.₈Sr₀.₂O₁ on 4H-SiC", "family": "amorphous insulators on GaN and silicon carbide", "design": {"channel": "4H-SiC", "host": "Be", "guest": "Sr", "share": 0.2, "nitrogen": 0}, "what": "one cell of amorphous Be₀.₈Sr₀.₂O₁", "formula": "Be56Sr14O70", "method": "Quenched from the melt with the learned potential PET-MAD, which also gave the vibrations, and relaxed with its cell in r²SCAN (our DFT code). The gap with vibrations is from one snapshot, so its difference from the gap at rest is noisy. A gap is at Γ. It passes over one filled level for every 20 anions, and up to as many empty ones that are spread over fewer than ten atoms. The optical permittivity is from r²SCAN in VASP.", "check_against_measurements": {"summary": "Barriers for holes were compared with 18 photoemission values from three groups, mostly of simple oxides on GaN. A change of insulator within one group's values was 0.63 eV off, against 1.03 eV for predicting no change, but among the metal oxides alone it was hardly better than predicting no change. Barriers for electrons failed the same check (1.6 eV off, no better than no change), and oxynitrides, the interface's own dipole and the other properties are unchecked.", "properties": {"barrier for holes": {"bar": "missed, with an error in a change of 0.63 eV, where 0.5 was allowed and predicting no change gives 1.03", "least_change_taken_as_resolved": "0.65 eV"}}, "failed": {"barrier for electrons": "an error in a change of 1.63 eV, against a bar of 0.50 and 1.60 for predicting no change"}}, "known_limit": "Against 12 measured cases on GaN and SiC, ten of this method's conduction edges were within about 0.8 eV, as often high as low. MgO's was about 3 eV too low, and that of an oxide of Al and Ti 1.5 eV too high. So a change in the barrier for electrons between insulators was no better than predicting none.", "caveats": ["By our own rule, a cell is partly crystallised if its cations' strongest Bragg peak is over half a perfect crystal's. Glassy ones have 0.15 to 0.4 of it, and some lie between.", "The hybrid's gaps of these glasses can miss those of real films by about 2 eV either way. Silica's is 9.9 eV against a measured 8.9 (Afanas'ev and Stesmans, 2000), and MgO's barriers on GaN are 2.3 eV for holes and 0.1 for electrons, against a measured 1.2 and 2.8 (Supardan and colleagues, 2019)."], "quench_ps": 14.7, "partly_crystallised": false, "density_g_cm3": 3.146, "optical_permittivity_zz": 2.801, "gap_ev": {"r2scan": 4.402, "hse06": 5.498, "dielectric_dependent_pbe0": 7.244, "dielectric_dependent_pbe0_with_vibrations": 7.113}, "cations": {"Be": {"anions_around": 3.411, "median_bond_angstrom": 1.583}, "Sr": {"anions_around": 7.5, "median_bond_angstrom": 2.658}}, "largest_force_left_ev_angstrom": 0.034, "structure_from_learned_potential": {"lattice_angstrom": [[11.448, 0.0, 0.0], [0.0, 11.448, 0.0], [0.0, 0.0, 11.448]], "sites_fractional": [["O", 0.7045, 0.5167, 0.7621], ["O", 0.6319, 0.6025, 0.5519], ["Sr", 0.1486, 0.0956, 0.3864], ["Be", 0.0011, 0.9866, 0.8953], ["O", 0.4947, 0.8782, 0.4511], ["Be", 0.6474, 0.3479, 0.3099], ["O", 0.5103, 0.984, 0.1309], ["O", 0.5238, 0.1831, 0.5252], ["O", 0.1604, 0.6727, 0.4433], ["O", 0.1514, 0.7582, 0.2229], ["Sr", 0.1493, 0.3968, 0.7639], ["O", 0.8233, 0.842, 0.9973], ["O", 0.0578, 0.0633, 0.1774], ["Be", 0.4003, 0.9126, 0.1385], ["Be", 0.7366, 0.2205, 0.216], ["Be", 0.4414, 0.5129, 0.8762], ["Sr", 0.5899, 0.3233, 0.0149], ["O", 0.6368, 0.2059, 0.3155], ["Be", 0.2503, 0.3464, 0.3506], ["O", 0.003, 0.5985, 0.2928], ["Be", 0.0385, 0.7265, 0.4978], ["Be", 0.5144, 0.6569, 0.6292], ["O", 0.2122, 0.0346, 0.6166], ["Be", 0.6287, 0.0197, 0.8425], ["O", 0.9349, 0.0537, 0.3708], ["Be", 0.107, 0.4616, 0.0447], ["Be", 0.9294, 0.043, 0.2177], ["O", 0.9371, 0.6265, 0.5014], ["Be", 0.1506, 0.0114, 0.0925], ["O", 0.0462, 0.7587, 0.6383], ["Sr", 0.8506, 0.5012, 0.0988], ["Be", 0.534, 0.0446, 0.0035], ["O", 0.8874, 0.0575, 0.9385], ["O", 0.0683, 0.5032, 0.9307], ["Be", 0.1806, 0.0381, 0.9019], ["O", 0.556, 0.5232, 0.95], ["Be", 0.8429, 0.8128, 0.1336], ["O", 0.5702, 0.3196, 0.7955], ["O", 0.9782, 0.2772, 0.8285], ["Be", 0.246, 0.3297, 0.5475], ["O", 0.2703, 0.961, 0.15], ["Be", 0.3988, 0.9174, 0.8381], ["Be", 0.5895, 0.7783, 0.433], ["O", 0.7709, 0.2944, 0.7268], ["Be", 0.1181, 0.5701, 0.362], ["O", 0.2051, 0.4726, 0.3259], ["Sr", 0.0168, 0.2176, 0.0407], ["O", 0.2366, 0.627, 0.7129], ["O", 0.7368, 0.0865, 0.4729], ["Be", 0.7697, 0.639, 0.7984], ["Be", 0.8975, 0.6076, 0.376], ["Sr", 0.2652, 0.8217, 0.6092], ["Be", 0.3838, 0.9416, 0.3974], ["Be", 0.8516, 0.3084, 0.8366], ["Be", 0.3338, 0.1225, 0.9339], ["O", 0.5157, 0.9454, 0.899], ["Be", 0.9464, 0.9182, 0.3488], ["O", 0.0356, 0.4024, 0.1404], ["Be", 0.6988, 0.3955, 0.8137], ["Be", 0.4356, 0.2841, 0.8132], ["Be", 0.9855, 0.1604, 0.771], ["O", 0.2364, 0.4438, 0.0857], ["Be", 0.6405, 0.5631, 0.4154], ["O", 0.9975, 0.5544, 0.7135], ["O", 0.0634, 0.7135, 0.8456], ["Sr", 0.5672, 0.7474, 0.0323], ["O", 0.8138, 0.1242, 0.1574], ["O", 0.2165, 0.1346, 0.0017], ["O", 0.4324, 0.9893, 0.6481], ["Be", 0.4092, 0.1768, 0.4515], ["Be", 0.3225, 0.068, 0.7002], ["Be", 0.1017, 0.0659, 0.6751], ["Be", 0.5993, 0.582, 0.8301], ["O", 0.7159, 0.3514, 0.1913], ["O", 0.1083, 0.9452, 0.9757], ["Be", 0.3025, 0.4676, 0.9748], ["Be", 0.1504, 0.7902, 0.3632], ["O", 0.9406, 0.9054, 0.8001], ["Sr", 0.8144, 0.9513, 0.6191], ["O", 0.7156, 0.8075, 0.4721], ["Sr", 0.3589, 0.1569, 0.1751], ["Be", 0.3448, 0.6621, 0.8055], ["Sr", 0.6797, 0.9638, 0.2826], ["Be", 0.7858, 0.0865, 0.0212], ["O", 0.3747, 0.0725, 0.3766], ["O", 0.3294, 0.2887, 0.4449], ["O", 0.7766, 0.3623, 0.9313], ["O", 0.3061, 0.0241, 0.8397], ["Be", 0.6578, 0.2249, 0.7482], ["Be", 0.2631, 0.8419, 0.2241], ["Be", 0.8264, 0.9207, 0.8861], ["Be", 0.636, 0.8151, 0.7764], ["O", 0.6046, 0.4306, 0.4014], ["O", 0.3673, 0.3846, 0.8824], ["O", 0.5751, 0.675, 0.3432], ["Sr", 0.5004, 0.4041, 0.587], ["Be", 0.1045, 0.6509, 0.7255], ["Sr", 0.366, 0.6388, 0.3375], ["O", 0.8107, 0.705, 0.6748], ["Be", 0.0004, 0.2337, 0.558], ["O", 0.8998, 0.2648, 0.4773], ["Be", 0.0317, 0.6958, 0.2037], ["O", 0.7709, 0.5832, 0.344], ["O", 0.2733, 0.8644, 0.3686], ["Be", 0.4998, 0.1179, 0.6555], ["Sr", 0.82, 0.4433, 0.579], ["O", 0.6537, 0.7063, 0.8482], ["O", 0.3993, 0.6432, 0.5495], ["O", 0.1236, 0.2835, 0.5632], ["O", 0.3326, 0.5906, 0.9277], ["O", 0.9507, 0.7078, 0.1007], ["Be", 0.894, 0.7294, 0.9784], ["O", 0.3895, 0.1973, 0.7165], ["Be", 0.7, 0.683, 0.2861], ["O", 0.9806, 0.12, 0.6377], ["O", 0.0864, 0.0792, 0.8109], ["Be", 0.9319, 0.6542, 0.6355], ["Be", 0.0085, 0.8024, 0.7647], ["O", 0.6633, 0.0894, 0.9711], ["O", 0.3449, 0.7974, 0.8204], ["O", 0.7223, 0.7578, 0.1823], ["Be", 0.6325, 0.1613, 0.4472], ["Be", 0.307, 0.5676, 0.6145], ["Sr", 0.2015, 0.7479, 0.9976], ["O", 0.204, 0.2704, 0.2544], ["O", 0.864, 0.6241, 0.9013], ["O", 0.3807, 0.7824, 0.1651], ["O", 0.4725, 0.5862, 0.753], ["O", 0.032, 0.8433, 0.417], ["O", 0.8859, 0.9063, 0.229], ["O", 0.293, 0.4366, 0.6074], ["O", 0.7167, 0.9211, 0.8025], ["Be", 0.8556, 0.1427, 0.4407], ["O", 0.4488, 0.1621, 0.9818], ["Be", 0.5084, 0.8972, 0.5889], ["Be", 0.1622, 0.3924, 0.2004], ["Be", 0.7137, 0.713, 0.5753], ["O", 0.6152, 0.1035, 0.7293], ["Be", 0.9892, 0.5859, 0.8571], ["O", 0.5676, 0.795, 0.6562]]}, "structure_after_r2scan": {"lattice_angstrom": [[11.431, -0.042, -0.253], [-0.042, 11.574, -0.315], [-0.253, -0.315, 11.391]], "sites_fractional": [["O", 0.7007, 0.5141, 0.7523], ["O", 0.6309, 0.611, 0.5461], ["Sr", 0.1567, 0.0888, 0.3948], ["Be", 0.0013, 0.9884, 0.8953], ["O", 0.4997, 0.8769, 0.4463], ["Be", 0.6444, 0.347, 0.3046], ["O", 0.5054, 0.9764, 0.126], ["O", 0.5266, 0.192, 0.5282], ["O", 0.1595, 0.6753, 0.4411], ["O", 0.1469, 0.7571, 0.2225], ["Sr", 0.1529, 0.4016, 0.7669], ["O", 0.8164, 0.8423, 0.9981], ["O", 0.0549, 0.0498, 0.1894], ["Be", 0.3948, 0.909, 0.1433], ["Be", 0.7365, 0.2173, 0.2199], ["Be", 0.4477, 0.5149, 0.8784], ["Sr", 0.5904, 0.3238, 0.0089], ["O", 0.6342, 0.2085, 0.3156], ["Be", 0.2424, 0.3419, 0.3481], ["O", 0.9996, 0.595, 0.2861], ["Be", 0.0365, 0.7254, 0.4944], ["Be", 0.5135, 0.6645, 0.6228], ["O", 0.2036, 0.0276, 0.6163], ["Be", 0.6304, 0.0225, 0.844], ["O", 0.9389, 0.0529, 0.3832], ["Be", 0.1134, 0.4686, 0.0407], ["Be", 0.9248, 0.0403, 0.228], ["O", 0.9375, 0.6213, 0.4943], ["Be", 0.1368, 0.9845, 0.1092], ["O", 0.0481, 0.7549, 0.6367], ["Sr", 0.8503, 0.4983, 0.0994], ["Be", 0.5374, 0.042, 0.0061], ["O", 0.8912, 0.0544, 0.9484], ["O", 0.0824, 0.5245, 0.9318], ["Be", 0.1857, 0.0425, 0.9067], ["O", 0.568, 0.5296, 0.9465], ["Be", 0.8328, 0.8132, 0.1366], ["O", 0.5693, 0.3228, 0.7847], ["O", 0.9828, 0.281, 0.8406], ["Be", 0.2496, 0.3258, 0.5518], ["O", 0.265, 0.9564, 0.1571], ["Be", 0.3961, 0.9149, 0.8493], ["Be", 0.5928, 0.7777, 0.4336], ["O", 0.772, 0.293, 0.7242], ["Be", 0.1149, 0.568, 0.3608], ["O", 0.2015, 0.4695, 0.3287], ["Sr", 0.0353, 0.2092, 0.0562], ["O", 0.2395, 0.6256, 0.7139], ["O", 0.7342, 0.0895, 0.4703], ["Be", 0.7707, 0.6397, 0.7903], ["Be", 0.894, 0.603, 0.3671], ["Sr", 0.2668, 0.8152, 0.6123], ["Be", 0.386, 0.942, 0.4033], ["Be", 0.8542, 0.3099, 0.8398], ["Be", 0.3429, 0.1298, 0.926], ["O", 0.5211, 0.9441, 0.8926], ["Be", 0.9423, 0.9182, 0.3559], ["O", 0.0411, 0.4078, 0.1272], ["Be", 0.6997, 0.3986, 0.8104], ["Be", 0.4341, 0.2947, 0.7988], ["Be", 0.994, 0.1672, 0.7751], ["O", 0.2446, 0.4525, 0.0884], ["Be", 0.6377, 0.566, 0.4063], ["O", 0.0026, 0.5518, 0.7077], ["O", 0.0647, 0.7184, 0.8412], ["Sr", 0.5577, 0.7506, 0.0215], ["O", 0.8177, 0.122, 0.1688], ["O", 0.2288, 0.1513, 0.9892], ["O", 0.4261, 0.996, 0.63], ["Be", 0.4105, 0.1785, 0.4513], ["Be", 0.3196, 0.0639, 0.6971], ["Be", 0.0969, 0.0613, 0.6771], ["Be", 0.6013, 0.5837, 0.8244], ["O", 0.7164, 0.3444, 0.191], ["O", 0.1119, 0.9502, 0.9773], ["Be", 0.3129, 0.4718, 0.9805], ["Be", 0.1475, 0.7902, 0.365], ["O", 0.9363, 0.9032, 0.8004], ["Sr", 0.8056, 0.9659, 0.6246], ["O", 0.7182, 0.8086, 0.4824], ["Sr", 0.3589, 0.1544, 0.1735], ["Be", 0.3487, 0.66, 0.8111], ["Sr", 0.6691, 0.962, 0.2823], ["Be", 0.7915, 0.0838, 0.0301], ["O", 0.3796, 0.0695, 0.3757], ["O", 0.3203, 0.281, 0.4423], ["O", 0.7758, 0.3689, 0.9286], ["O", 0.3083, 0.0196, 0.8366], ["Be", 0.6569, 0.2266, 0.7401], ["Be", 0.2613, 0.8403, 0.2312], ["Be", 0.8253, 0.9186, 0.8888], ["Be", 0.6257, 0.8206, 0.7781], ["O", 0.5986, 0.4353, 0.3912], ["O", 0.376, 0.387, 0.8861], ["O", 0.5728, 0.6746, 0.3384], ["Sr", 0.5129, 0.4175, 0.5831], ["Be", 0.1081, 0.6517, 0.7238], ["Sr", 0.3625, 0.637, 0.3323], ["O", 0.8186, 0.6954, 0.6725], ["Be", 0.0026, 0.2331, 0.5597], ["O", 0.8984, 0.2655, 0.4809], ["Be", 0.0255, 0.6941, 0.204], ["O", 0.7657, 0.5843, 0.3302], ["O", 0.2703, 0.8666, 0.3763], ["Be", 0.4959, 0.1196, 0.6534], ["Sr", 0.8276, 0.4413, 0.5822], ["O", 0.6552, 0.7089, 0.8378], ["O", 0.3968, 0.6326, 0.546], ["O", 0.1263, 0.2818, 0.567], ["O", 0.3428, 0.5915, 0.9333], ["O", 0.9356, 0.7088, 0.106], ["Be", 0.8818, 0.728, 0.9812], ["O", 0.3842, 0.193, 0.7182], ["Be", 0.6915, 0.6807, 0.2748], ["O", 0.9811, 0.1264, 0.6402], ["O", 0.0835, 0.0754, 0.8141], ["Be", 0.9384, 0.6503, 0.63], ["Be", 0.0054, 0.8026, 0.762], ["O", 0.6675, 0.0872, 0.9779], ["O", 0.3471, 0.7934, 0.838], ["O", 0.7107, 0.7602, 0.1789], ["Be", 0.6316, 0.1669, 0.4466], ["Be", 0.3156, 0.5606, 0.6222], ["Sr", 0.2018, 0.7404, 0.9985], ["O", 0.1996, 0.2721, 0.2394], ["O", 0.8666, 0.6241, 0.8945], ["O", 0.3765, 0.7824, 0.172], ["O", 0.469, 0.5856, 0.753], ["O", 0.0274, 0.8383, 0.4167], ["O", 0.8754, 0.9077, 0.2357], ["O", 0.3044, 0.4292, 0.6189], ["O", 0.715, 0.9227, 0.8006], ["Be", 0.8552, 0.1417, 0.4446], ["O", 0.4578, 0.157, 0.9905], ["Be", 0.5041, 0.8995, 0.5851], ["Be", 0.1664, 0.3977, 0.1952], ["Be", 0.7278, 0.7083, 0.5684], ["O", 0.6145, 0.1036, 0.7303], ["Be", 0.9938, 0.594, 0.855], ["O", 0.5451, 0.7999, 0.6599]]}, "run_times": ["r²SCAN and HSE06 on the channel's crystal in our DFT code (8 atoms): 8 s on 16 vCPUs (Intel Xeon).", "melt, quench and vibrations of the glass with PET-MAD, 6 runs (140 atoms): 1,829 to 1,855 s each on 4 vCPUs (Intel Xeon).", "r²SCAN relaxation of the glass in our DFT code, 6 runs (140 atoms): 88 to 543 s each on 16 vCPUs (AMD EPYC, Intel Xeon).", "levels of the glass in our DFT code, once with HSE06 and twice with dielectric-dependent PBE0, 6 runs (140 atoms): 239 to 446 s each on 16 vCPUs (AMD EPYC, Intel Xeon).", "melt and quench of the insulator on the channel with PET-MAD, 10 runs (310 atoms): 665 to 1,106 s each on 16 vCPUs (AMD EPYC, Intel Xeon).", "r²SCAN relaxation of the stack in our DFT code, 10 runs (406 atoms): 193 to 436 s each on 16 vCPUs (AMD EPYC, Intel Xeon)."]}